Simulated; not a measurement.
{"series": "Ni(PF3)*, on the clean faces of conductors", "what_changes": "the face", "about": "These values are gathered from the members' own records, and the series may have further members that aren't given here. A pair of members is compared in the methods that have both. The methods disagree on it if two put it in opposite orders, each by more than any stated margin, and it's otherwise too close to tell if one is within that margin. Signs are counted likewise. A percentage is null where the mean size is within the margin. Agreement between methods doesn't show that they're right.", "quantities": [{"quantity": "the energy of Ni(solid) + 3 HF(g) + PH3(g) → Ni(PF3)* + 3 H2(g), in eV", "methods_and_checks": ["Plane-wave PAW DFT. rev-vdW-DF2 made the structures and vibrations, from starts that learned potentials proposed, and r²SCAN+rVV10, optB88-vdW and RPBE are single points on those structures. optB88-vdW is close kin to rev-vdW-DF2, so their agreement shows little, and RPBE has no dispersion, so it binds large fragments too weakly. A star marks what is adsorbed. Each fragment is alone in its cell on a clean face, where a film that grows is crowded and rough. Energies are electronic, with no zero-point energy unless they say so. Against 9 binding energies of H, O and small molecules on Ru, Rh and Ir, derived from measurements, the mean absolute error was 0.33 eV (29% of the mean size) in rev-vdW-DF2, 0.49 (43%) in r²SCAN+rVV10, 0.33 (29%) in optB88-vdW and 0.29 (25%) in RPBE. In rev-vdW-DF2, all of them were too strong. RPBE's error is mostly that of NH₃ and two alkanes, which it binds too weakly or not at all. In rev-vdW-DF2, 7 differences between them of over 0.2 eV (0.61 on average) were 25% off, and 100% had the right sign. So rev-vdW-DF2 missed our pass mark (0.2 eV and 25%, with differences under 50% off and 85% right in sign). Trends between faces are barely tested. No measured case had a halogen, a precursor or a large ligand, or was on Mo or a compound. In all 26 whole reactions that were checked against tabulated enthalpies (of metal halides, carbonyls and RuO₄), all four methods put the way from the gaseous precursor to the film too far uphill, by a mean 1.6 to 1.9 eV a molecule (47% to 57% of the mean size). Their spread doesn't show this error, and how it's shared among the steps is unknown."], "members": [{"member": "NiAl(100)", "rev-vdW-DF2": -3.43, "r²SCAN+rVV10": -3.58, "optB88-vdW": -3.62, "RPBE": -2.71}, {"member": "NiAl(110)", "rev-vdW-DF2": -1.84, "r²SCAN+rVV10": -1.91, "optB88-vdW": -2.04, "RPBE": -1.14}, {"member": "NiSi(010)", "rev-vdW-DF2": -3.32, "r²SCAN+rVV10": -3.7, "optB88-vdW": -3.41, "RPBE": -2.48}, {"member": "NiSi(111)", "rev-vdW-DF2": -3.56, "r²SCAN+rVV10": -3.93, "optB88-vdW": -3.66, "RPBE": -2.76}, {"member": "NiSi₂(111)", "rev-vdW-DF2": -3.04, "r²SCAN+rVV10": -3.32, "optB88-vdW": -3.13, "RPBE": -2.36}, {"member": "Ni₂Al₃(10-11)", "rev-vdW-DF2": -3.11, "r²SCAN+rVV10": -3.24, "optB88-vdW": -3.3, "RPBE": -2.42}, {"member": "δ-Ni₂Si(100)", "rev-vdW-DF2": -2.98, "r²SCAN+rVV10": -3.18, "optB88-vdW": -3.15, "RPBE": -2.25}], "agreement": {"margin": 0.05, "all methods but RPBE": {"on_each_member's_sign": {"agree": 7, "disagree": 0}, "on_each_pair's_order": {"agree": 17, "disagree": 2, "too_close_to_tell": 2}}, "all methods": {"on_each_member's_sign": {"agree": 7, "disagree": 0}, "on_each_pair's_order": {"agree": 17, "disagree": 2, "too_close_to_tell": 2}}, "r²SCAN+rVV10 against rev-vdW-DF2": {"on_each_member's_sign": {"agree": 7, "disagree": 0}, "on_each_pair's_order": {"agree": 19, "disagree": 2}, "mean_difference": -0.226, "mean_absolute_difference_as_percent_of_the_mean_size": 7.4, "mean_absolute_difference_in_changes_between_members_as_percent_of_their_mean_size": 24.3}, "optB88-vdW against rev-vdW-DF2": {"on_each_member's_sign": {"agree": 7, "disagree": 0}, "on_each_pair's_order": {"agree": 19, "disagree": 0, "too_close_to_tell": 2}, "mean_difference": -0.147, "mean_absolute_difference_as_percent_of_the_mean_size": 4.8, "mean_absolute_difference_in_changes_between_members_as_percent_of_their_mean_size": 9.8}, "RPBE against rev-vdW-DF2": {"on_each_member's_sign": {"agree": 7, "disagree": 0}, "on_each_pair's_order": {"agree": 20, "disagree": 0, "too_close_to_tell": 1}, "mean_difference": 0.737, "mean_absolute_difference_as_percent_of_the_mean_size": 24.2, "mean_absolute_difference_in_changes_between_members_as_percent_of_their_mean_size": 11.5}}}]}